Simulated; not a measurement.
{"formula": "Mn3Fe3Si2", "space_group": "R3m", "property": "plasma frequency and Fermi velocity", "method": {"name": "r²SCAN", "program": "The DFT code and BoltzTraP2 26.3.1", "known_error": "In our tests on 28 metals, its plasma frequencies missed the measured ones by 13% in the median and were mostly too high, most of all in the magnets Fe and FeSn, at 1.7 and 2.6 times the measured."}, "notes": ["BoltzTraP2 interpolated the bands from 338 irreducible k-points. The sums over the Fermi surface are at 300 K, without spin–orbit coupling. The plasma frequency is Drude's, unscreened. All electrons are taken to have one mean free path λ, which isn't calculated. Correlations that make electrons heavier are left out.", "These are the figures of the magnetic order that is given, and can change much with that order.", "The remaining notes are on the crystal's structure and ground state.", "r²SCAN puts the magnetic metals Cr, Fe and Co too low in energy beside many of their compounds, so one that has been made can seem unstable, most of all where that element is among its competing phases.", "r²SCAN can give a metal moments that are too large, or that the real one lacks, and can choose the wrong order.", "r²SCAN's large moments on Mn made several metals' volumes over 5% too large in our tests."], "caution": "The crystal's structure or ground state is in some doubt; see the notes after the results.", "structure": {"cell": {"a": 4.06, "c": 20.027}, "sites": [["Mn", "3a", 0, 0, 0], ["Mn", "3a", 0, 0, 0.2507], ["Mn", "3a", 0, 0, 0.5034], ["Fe", "3a", 0, 0, 0.1233], ["Fe", "3a", 0, 0, 0.6299], ["Fe", "3a", 0, 0, 0.7539], ["Si", "3a", 0, 0, 0.3774], ["Si", "3a", 0, 0, 0.8768]], "relaxed_in": "r²SCAN", "starting_structure": "a calculated one from the Materials Project"}, "values": {"plasma_frequency_eV": 2.72, "rms_fermi_velocity_1e5_m_per_s": 2.61, "resistivity_times_mean_free_path_1e-16_ohm_m2": 19.1, "lowest_plasma_frequency_eV": 1.66, "highest_plasma_frequency_eV": 3.12, "resistivity_times_mean_free_path_along_best_axis_1e-16_ohm_m2": 14.7, "resistivity_times_mean_free_path_along_worst_axis_1e-16_ohm_m2": 47.7}, "ground_state": {"method": "r²SCAN", "program": "dft", "energy_above_hull_meV_per_atom": 73, "magnetic_order": "antiferromagnetic", "kind_of_order_is_decided_in_this_method": false}, "notes_on_the_results": {"notes": ["The plasma frequency is 3.12 eV in the ab plane and 1.66 along c, with a root mean square of 2.72. On their own k-mesh, these sums have 0.50 states per eV and atom at the Fermi level.", "The resistivity times λ is 14.7 × 10⁻¹⁶ Ω m² in the ab plane and 47.7 along c, with a harmonic mean of 19.1.", "The remaining notes are on the crystal's structure and ground state.", "The magnetic order is undecided, since the lowest states are too close to rank with confidence."]}, "run_times": {"this_property": ["r²SCAN single point with band energies, 5 runs (16 atoms, 432 k-points, spin-polarised): from 31 s (bands at 111 k-points) to 88 s (bands at 320 k-points) on 16 vCPUs (AMD EPYC), summing to 5.0 min.", "BoltzTraP2, band interpolation and Boltzmann transport, 3 runs (16 atoms, 18 bands): from 7 s (49 irreducible k-points) to 7 s (338 irreducible k-points) on 4 vCPUs (AMD EPYC), summing to 21 s.", "Together these used 81 vCPU-minutes."]}}